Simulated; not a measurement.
{"film": "amorphous In–Ga–Zn oxide (In:Ga:Zn = 1:2:1)", "defect": "an oxygen vacancy", "method": "Plane-wave PAW DFT in VASP 6.6.1, with the potentials In_d, Ga_d_GW, Zn, O and H, at 450 eV, in a periodic amorphous cell of about 72 metal atoms, made self-consistent at the one k-point (¼, ¼, ¼). Each run begins with a rough one in PBEsol, which in a charged cell gives a BRMIX warning, as it starts from neutral atoms. Every run is a single point at a structure that r²SCAN relaxed in our DFT code, in a cell that a learned potential had quenched. A defect's structure is a minimum from a search about one site. It needn't be the lowest there, nor its charge the stable one. The cell has one defect for about 100 O, and a uniform background cancels any charge. Its O are matched to the perfect film's by the least movement, which also names any vacant site, and a distance from the defect is from the nearest of that site and its H. r²SCAN and LAK are meta-GGAs, and HSE06 is a screened hybrid. A quadrupole coupling, as NMR sees it, is C_Q = eQV_zz/h, where V_zz is the largest principal value in size of the electric field gradient at the nucleus, with the atoms at rest and no spin. η is that tensor's asymmetry, from 0 to 1, and near 1 the sign of C_Q means little. Q is 2.85783 for ²H, −25.58 for ¹⁷O, 772 for ¹¹⁵In, 107 for ⁷¹Ga and 122 for ⁶⁷Zn, in mb (Pyykkö, Mol. Phys. 116, 1328, 2018), the last good to 8%. The cores are frozen, so their polarisation is left out. The atoms described are any H, any hydroxyl's O, the nearest metal to any H on metal and, where electrons are trapped, the nearby metal or pair of metals whose spheres gain most s electrons in r²SCAN. Beside an H, those must also match the metals that hold the electrons in our DFT code. If that leaves no O or no metal, the most changed one is added, which is that within 4 Å whose 1s level the defect moves most, up or down. In, Ga and Zn count as bonded to O within 2.65, 2.35 and 2.5 Å, and to H within 2.45, 2.2 and 2.25, and H to O within 1.3.", "film's_making": "The film is modelled by 8 cubic, periodic and stoichiometric cells of 171 atoms, with no surface and no hydrogen of their own. A learned potential cooled each from a melt, at 10 K/ps from 1,900 to 700 K, at no pressure. r²SCAN relaxed the cells to zero pressure, though a cube keeps a shear stress of about 1 GPa, and aged them: it put a vacancy (neutral, and +2) or a proton at each O, or a hydride beside each metal atom, relaxed, undid that and relaxed again, and kept any form that was over 0.04 eV lower with no O–O or metal–metal bond. A wider search can still find lower ones. A sputtered or ALD film isn't made so, and its structure may differ.", "known_errors": "Against PySCF's r²SCAN with all electrons in 11 small molecules, the gradients at In, Ga and Zn were on average 10 to 12% too small with the usual potentials, and 2 to 4% with semicore ones, which free the next s and p shells. With either they were about 4% too small at O, and 3% too large at H. In four cells of amorphous InGaZnO₄, semicore potentials raised In's by 10%, Ga's by 9% and Zn's by 4%. No value here is corrected for that. In five defects' cells with the usual potentials, a cutoff of 600 eV or four k-points moved an element's in r²SCAN by under 1% on average. No larger cell was tried, and no second code has repeated a film.", "lab_check": "Against seven measured couplings of Zn, Ga and O in crystalline oxides and hydroxides, r²SCAN's median miss was 20%, which misses our bar of 15%, LAK's 20% and HSE06's 18%. r²SCAN's were 20 to 26% too small at three Ga, 43% at the one Zn, and up to 17% too large at three O. With semicore potentials, which we tried afterwards, its median miss was 18%. We found none at In or H, or in a film.", "series": "Quadrupole couplings: oxygen vacancies in amorphous In–Ga–Zn oxide (In:Ga:Zn = 1:2:1)", "cell": {"name": "cell 2, site 124", "atoms_with_no_defect": "In18 Ga36 Zn18 O99", "side_Å": 12.88, "film's_density_g/cm³": 5.66}, "charge": "0", "metals_about_the_vacant_site_in_the_perfect_film": "Ga2Zn", "atoms_within_4_Å_of_the_defect_or_described_below,_by_their_numbers_in_this_cell,_xyz_in_Å": "the vacant site: 0.00 0.00 0.00; Zn 64: 1.13 -0.41 -1.05; Ga 19: -1.37 -0.84 -0.12; Ga 47: 0.48 1.46 0.59; O 85: -0.91 2.52 0.01; O 167: -1.72 -1.65 1.53; O 97: 0.76 -2.64 0.71; O 120: 2.76 -0.82 0.06; O 123: -2.85 0.36 -0.23; O 84: 1.45 1.19 -2.31; Ga 43: 0.01 -2.01 2.36; O 91: 1.05 -1.88 -2.23; O 138: 2.15 2.27 0.16; O 105: -1.90 -2.15 -1.34; O 93: 0.85 2.19 2.26; O 157: -0.15 -0.39 3.24; Ga 50: -2.58 2.03 0.57; Ga 48: 2.60 -2.35 1.08; O 99: -2.28 1.84 2.40; Ga 46: 2.77 2.24 -1.56; In 2: -0.69 -2.37 -3.08; O 83: -1.20 2.76 -2.59", "nuclei": [{"nucleus": "¹⁷O of atom 83", "is": "the most changed O within 4 Å", "neighbours_(and_how_many_O_each_metal_has)": "Ga at 1.96 Å (5 O), In at 2.07 Å (5 O), In at 2.12 Å (6 O)", "from_the_defect_Å": 3.97, "in_the_perfect_film": "Ga at 1.89 Å (5 O), In at 2.10 Å (5 O), In at 2.18 Å (6 O)", "moved_from_there_Å": 0.35, "in_the_perfect_film_in_r²SCAN": {"C_Q_MHz": 6.13, "η": 0.69}, "C_Q_MHz": {"r²SCAN": 5.37, "LAK": 5.01, "HSE06": 5.54}, "η": {"r²SCAN": 0.73, "LAK": 0.77, "HSE06": 0.72}}, {"nucleus": "⁷¹Ga of atom 19", "is": "a metal with a share of the trapped electrons", "neighbours": "O at 1.86, 1.87 and 1.91 Å; nearest metal Zn at 2.70 Å", "from_the_defect_Å": 1.61, "in_the_perfect_film": "O at 1.84, 1.84, 1.85 and 1.89 Å; nearest metal Ga at 3.09 Å", "moved_from_there_Å": 0.23, "s_electrons_gained_in_r²SCAN": 0.06, "in_the_perfect_film_in_r²SCAN": {"C_Q_MHz": 13.3, "η": 0.87}, "C_Q_MHz": {"r²SCAN": 8.8, "LAK": 9.2, "HSE06": 9.2}, "η": {"r²SCAN": 0.55, "LAK": 0.48, "HSE06": 0.6}}, {"nucleus": "⁷¹Ga of atom 47", "is": "a metal with a share of the trapped electrons", "neighbours": "O at 1.84, 1.86 and 1.91 Å; nearest metal Zn at 2.57 Å", "from_the_defect_Å": 1.65, "in_the_perfect_film": "O at 1.83, 1.83, 1.84 and 1.89 Å; nearest metal Ga at 2.83 Å", "moved_from_there_Å": 0.25, "s_electrons_gained_in_r²SCAN": 0.05, "in_the_perfect_film_in_r²SCAN": {"C_Q_MHz": 19.2, "η": 0.71}, "C_Q_MHz": {"r²SCAN": 17.1, "LAK": 17.3, "HSE06": 17.3}, "η": {"r²SCAN": 0.61, "LAK": 0.59, "HSE06": 0.69}}], "other_atoms_within_4_Å": {"columns": "the atom (and its neighbours), its distance from the defect in Å, C_Q in MHz in the perfect film in r²SCAN, the same here in r²SCAN, LAK and HSE06, and η here in r²SCAN", "rows": ["Zn 64 (3 O, was 4 O) 1.59 -12.0 12.9 12.8 -13.3 0.88", "O 85 (Ga3) 2.68 5.52 6.54 6.15 6.72 0.15", "O 167 (InGa2) 2.83 5.20 5.36 5.04 5.57 0.43", "O 97 (Ga3) 2.84 4.10 -3.65 -3.56 -3.73 0.89", "O 120 (Ga2Zn) 2.88 5.20 5.27 4.88 5.49 0.42", "O 123 (Ga3) 2.88 5.79 5.92 5.49 6.16 0.10", "O 84 (InGaZn) 2.98 4.78 5.35 5.02 5.54 0.09", "Ga 43 (5 O) 3.10 -15.1 -11.1 -11.2 -11.4 0.20", "O 91 (InZn2) 3.10 5.34 5.70 5.29 5.92 0.42", "O 138 (Ga3) 3.13 4.99 4.63 4.35 4.84 0.17", "O 105 (In2Ga) 3.16 -3.92 4.13 3.85 4.36 0.91", "O 93 (Ga3) 3.26 5.51 5.71 5.38 5.89 0.27", "O 157 (InGa2) 3.27 4.52 4.29 4.07 4.48 0.57", "Ga 50 (4 O) 3.33 7.5 -7.8 -7.8 -8.3 0.24", "Ga 48 (4 O) 3.67 19.9 21.5 21.6 22.6 0.90", "O 99 (InGa2) 3.79 6.35 6.45 6.08 6.65 0.18", "Ga 46 (4 O) 3.89 -12.3 12.3 12.3 12.8 0.97", "In 2 (5 O, was 4 O) 3.95 -345 -370 -367 -395 0.27"]}, "run_times": ["r²SCAN ground state, with core levels and field gradients, in VASP, 2 runs (170 to 171 atoms): 745 to 886 s each on 16 vCPUs (AMD EPYC).", "LAK ground state, with core levels and field gradients, in VASP (170 atoms): 613 s on 16 vCPUs (AMD EPYC).", "HSE06 ground state, with core levels and field gradients, in VASP (170 atoms): 3,264 s on 16 vCPUs (AMD EPYC)."]}